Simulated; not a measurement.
{"reaction": "[Zn(H₂O)₆]²⁺ + C₆H₆NO₆³⁻ ⇌ [Zn(C₆H₆NO₆)(H₂O)₂]⁻ + 4 H₂O", "what": "Binding of C₆H₆NO₆³⁻, to give Zn(II) with 1 × nitrilotriacetate, at a net charge of −1", "ligand": {"name": "nitrilotriacetate", "as_a_neutral_molecule": "C₆H₉NO₆", "SMILES_without_its_movable_protons,_and_with_its_donors_numbered": "[N:1](CC([O-:4])=[O:5])(CC([O-:6])=[O:7])CC([O-:2])=[O:3]"}, "about": "An equilibrium in water at 25 °C and infinite dilution, of the sort that decides what wet etches, cleans and polishes dissolve and keep in solution. A complex here has one central atom, and is given in its lowest form found, with whatever number of bound waters that has. Ions and ligands are crossed to fill series, so many of these species would really precipitate, polymerise or react further, or form too slowly to be seen, and none of that is considered.", "series": ["Binding of C₆H₆NO₆³⁻, to give M(II) with 1 × nitrilotriacetate, at a net charge of −1", "Binding of L, with a charge of −3, to give Zn(II) with 1 × L, at a net charge of −1", "Binding of C₆H₆NO₆³⁻, to give Zn(II) with n × nitrilotriacetate, at a net charge of +2 − 3n"], "method": {"solvent": "There are two models of the water, both inside a continuum. The fuller one gives each solute 12 explicit outer waters, beyond any that are bound to its centre. The other has no outer waters. The continuum has no hydrogen bonds, and hydrates small or highly charged ions too weakly, so without outer waters a reaction that neutralises charge is often too favourable by many powers of ten.", "structures": "The learned potential OrbMol-v2, with a cheap continuum and corrections from DFT, searched the number of bound waters, the donors, the protons' places, the shape and the conformation. The lowest forms were then relaxed in B3LYP-D4 by PySCF, in C-PCM water with SMD's radii, with def2-SVP on H to F, def2-TZVP on heavier atoms (less the main groups' f functions), and diffuse functions on N, chalcogens and halogens. They were ranked by their free energy in ωB97M-V, the main method, less 8 kJ/mol for each bound water, which is our estimate of its gain from outer waters. The lowest was given outer waters, as were any close second and any likely form with one or two more bound waters, which may last only among outer ones. The lowest of those was then taken, by that method and the potential's vibrations, or by DFT's own where those were in doubt. It's used in every method. The model with no outer waters uses the form from which that cluster was begun, which needn't be its own lowest. Except under its clusters, a species is described below as it is with no outer waters.", "outer_waters": "The learned potential searched about 250 arrangements of the outer waters on that form, and B3LYP-D4 relaxed the whole of the likeliest cluster in which the solute keeps its protons and ligands. Its vibrations are from one-sided differences of DFT's forces, less the potential's estimate of their anharmonic error. A solute X has the chemical potential of X(H₂O)₁₂, less that of (H₂O)₁₂ at a twelfth of the liquid's concentration. One minimum so stands for the liquid's many arrangements. Bound waters may come off as it relaxes, which leaves more than 12 outer ones, and those further ones are subtracted at water's own chemical potential. The solute's conformation isn't searched again among the waters, so it may keep an inner hydrogen bond that they would really open. A free ligand, or an ion with only water's ligands, usually has the mean of two or three independent searches. Any CCSD(T) value with outer waters is ωB97M-V's, plus what CCSD(T) changes in the reaction without them, in which each proton is for this counted as H₃O⁺ less H₂O. There is none if a species has another form among the waters.", "free_energies": "All methods share the terms for nuclear motion: a rigid rotor with B3LYP-D4's unscaled harmonic vibrations, from differences of its forces, with Grimme's free-rotor entropy for modes under about 100 cm⁻¹. Small imaginary wavenumbers, which waters' nearly free turns often give, count as real. The terms include the spin's multiplicity and the symmetry number, which for a complex and its clusters is that of its donors on the nearest ideal polyhedron, halved if it's chiral and its ligand isn't. A linear complex has the whole molecule's, if that is larger. Other forms, conformers and orbital degeneracy aren't counted. Solutes are at 1 mol/L, and water is the pure liquid.", "energies": "Final energies are single points by PySCF, in the def2-TZVPD basis with density fitting, in SMD's continuum of water at 25 °C, with SMD18's radii for Br and I and at least 2 Å for each metal. Elements past Kr have def2's scalar-relativistic core potentials, and there is no other relativity, no spin–orbit coupling and no counterpoise correction. The second continuum is C-PCM, with 1.2 times the van der Waals radii (1.32 Å for H, and at least 2.4 Å for metals) and no surface tensions. The values in a vacuum are on the same structures. There most ions with two or more negative charges don't bind their last electrons, which only the basis holds in.", "water": "With outer waters, a water molecule's chemical potential is the step from (H₂O)₁₂ to (H₂O)₁₃, by the means of about 16 searches of each. Without them, it's that of one molecule in the continuum, at 55.34 mol/L.", "properties": "Charges, spins and Wiberg's bond orders are of ωB97M-V's orbitals in SMD, in intrinsic atomic orbitals that are built on the free atoms' Hartree–Fock orbitals. The frontier levels are that calculation's too, where the lowest empty one is often a diffuse state, and the dipole is about the centre of mass.", "tests": "Of 464 species that were searched again with twice the starts, 13 came out over 14 kJ/mol lower with outer waters, which is 2.5 powers of ten in a constant, and 13 as much higher. The largest fall was 25 kJ/mol. Of 925 searches of outer waters on ions that had several, 1 ended over 25 kJ/mol above their middle one, or the lower of two. Such a stray is left out, but wouldn't be noticed in a complex with a ligand, which nearly always has only one. In 189 reactions with no outer waters, ωB97M-V/def2-QZVPPD was 2.9 kJ/mol from the main method on average (4.2% of their free energies' mean size). In 189 reactions with no outer waters, ωB97M-V by Psi4 was 0.9 kJ/mol from the main method on average (1.3% of their free energies' mean size).", "runs": "The runs below include those on rival forms, whose warnings needn't apply to the forms that are used."}, "results": [{"model": "with 12 outer waters", "equation": "[Zn(H₂O)₆]²⁺ + C₆H₆NO₆³⁻ ⇌ [Zn(C₆H₆NO₆)(H₂O)₂]⁻ + 4 H₂O", "known_error": "Against 553 binding constants that were measured, or follow from measured constants, ωB97M-V's values with 12 outer waters were 2.5 powers of ten off on average (50% of their mean size), with a mean error of +1.8. The other methods' average misses were: PBE0-D3(BJ) 3.3, r²SCAN-D4 2.9, CCSD(T) 2.5 (on 131). Between like-charged cases that differ only in the ion or the ligand, the 2741 changes were off by 67% of their measured mean size, and 92% of the 1754 of a power of ten or more had the right sign. Within one oxidation state, the 2708 changes were off by 67% of their measured mean size, and 92% of the 1736 of a power of ten or more had the right sign. The check of ωB97M-V, whose marks were 2 powers of ten, 50% and 85%, was missed. For the 80 with a ligand that we class, like this one, as binding by three or more donors, the mean error was +6.2, with a standard deviation of 4.0. For the 16 with this case's charges, the mean error was +4.6, with a standard deviation of 1.6. For the 45 with this ion, the mean error was +2.7, with a standard deviation of 2.1. For the 9 with this ligand, the mean error was +6.3, with a standard deviation of 2.3.", "scatter": "Independent searches of one solute's outer waters scatter by about 6 kJ/mol, which here is a standard deviation of about 1.3 in the value.", "log₁₀ K of binding": {"ωB97M-V": 16.4, "PBE0-D3(BJ)": 19.1, "r²SCAN-D4": 17.4}, "agreement": "The 3 methods agree in sign, and span 2.7, or 16% of ωB97M-V's value. They share the structures and the model of the water, whose errors aren't in that spread."}, {"model": "with no outer waters", "equation": "[Zn(H₂O)₆]²⁺ + C₆H₆NO₆³⁻ ⇌ [Zn(C₆H₆NO₆)(H₂O)₂]⁻ + 4 H₂O", "known_error": "Against 553 binding constants that were measured, or follow from measured constants, ωB97M-V's values with no outer waters were 9.3 powers of ten off on average (185% of their mean size), with a mean error of +9.3. The other methods' average misses were: PBE0-D3(BJ) 10.0, r²SCAN-D4 10.1, LC-ωPBE-D3(BJ) 10.4, CCSD(T) 9.1 (on 188). Between like-charged cases that differ only in the ion or the ligand, the 2741 changes were off by 121% of their measured mean size, and 93% of the 1754 of a power of ten or more had the right sign. Within one oxidation state, the 2708 changes were off by 120% of their measured mean size, and 93% of the 1736 of a power of ten or more had the right sign. The check of ωB97M-V, whose marks were 2 powers of ten, 50% and 85%, was missed. For the 80 with a ligand that we class, like this one, as binding by three or more donors, the mean error was +16.8, with a standard deviation of 9.9. For the 16 with this case's charges, the mean error was +13.9, with a standard deviation of 3.7. For the 45 with this ion, the mean error was +8.0, with a standard deviation of 5.3. For the 9 with this ligand, the mean error was +24.1, with a standard deviation of 7.1.", "log₁₀ K of binding": {"ωB97M-V": 29.4, "PBE0-D3(BJ)": 30.1, "r²SCAN-D4": 28.8, "LC-ωPBE-D3(BJ)": 32.0}, "agreement": "The 4 methods agree in sign, and span 3.2, or 11% of ωB97M-V's value. They share the structures and the model of the water, whose errors aren't in that spread.", "in_another_continuum": {"ωB97M-V in C-PCM": 38.7}}], "free_energy's_parts_kJ_per_mol": {"ωB97M-V energy in a vacuum": -2138.4, "ωB97M-V SMD solvation": 2028.3, "B3LYP-D4 nuclear motion, with spin and symmetry": -57.8, "total with no outer waters": -167.9, "ωB97M-V change to the model with outer waters": 74.3, "total with 12 outer waters": -93.6}, "species": [{"species": "[Zn(H₂O)₆]²⁺", "spin": "singlet", "coordination_number": 6, "shape": "octahedral", "bonds_to_the_centre": [{"donor": "H₂O", "B3LYP-D4_lengths_Å": [2.12, 2.12, 2.121, 2.125, 2.128, 2.128], "ωB97M-V_bond_orders": [0.11, 0.11, 0.11, 0.11, 0.11, 0.11]}], "ωB97M-V_charges_e": {"Zn": 1.58, "H₂O, on average": 0.07}, "most_positive_proton": {"on": "O", "ωB97M-V_charge_e": 0.436, "B3LYP-D4_bond_length_Å": 0.971}, "ωB97M-V_levels_eV": {"highest filled": -12.048, "lowest empty": 0.319}, "ωB97M-V_dipole_D": 6.14, "ωB97M-V_SMD_solvation_energy_kJ_per_mol": -912.2, "B3LYP-D4_zero_point_energy_kJ_per_mol": 382.4, "B3LYP-D4_symmetric_stretch_of_the_bonds_to_the_centre_cm⁻¹": 347, "symmetry_number": 24, "searched": {"relaxations by the learned potential": 264, "constitutions ranked by DFT": 9, "forms that DFT began to relax": 6}, "other_forms": [{"form": "[Zn(H₂O)₅]²⁺", "spin": "singlet", "shape": "trigonal bipyramidal", "donors": {"H₂O": 5}, "free_energy_above_it_with_no_outer_waters_kJ_per_mol": {"ωB97M-V": 15.4, "PBE0-D3(BJ)": 12.4, "r²SCAN-D4": 18.5, "LC-ωPBE-D3(BJ)": 10.0}}], "its_clusters_with_outer_waters": [{"hydrogen_bonds_given_to_the_outer_waters": 12, "hydrogen_bonds_taken_from_them": 5, "ωB97M-V_charge_on_them_e": 0.56, "B3LYP-D4_bonds_to_the_centre_Å": {"H₂O": [2.102, 2.126, 2.15, 2.161, 2.169, 2.171]}, "ωB97M-V_chemical_potential_less_that_with_no_outer_waters_kJ_per_mol": -14.2}, {"hydrogen_bonds_given_to_the_outer_waters": 12, "hydrogen_bonds_taken_from_them": 5, "ωB97M-V_charge_on_them_e": 0.54, "B3LYP-D4_bonds_to_the_centre_Å": {"H₂O": [2.125, 2.137, 2.139, 2.141, 2.162, 2.184]}, "ωB97M-V_chemical_potential_less_that_with_no_outer_waters_kJ_per_mol": -15.3}, {"hydrogen_bonds_given_to_the_outer_waters": 11, "hydrogen_bonds_taken_from_them": 4, "ωB97M-V_charge_on_them_e": 0.56, "B3LYP-D4_bonds_to_the_centre_Å": {"H₂O": [2.119, 2.123, 2.126, 2.138, 2.162, 2.198]}, "ωB97M-V_chemical_potential_less_that_with_no_outer_waters_kJ_per_mol": -17.9}]}, {"species": "C₆H₆NO₆³⁻", "spin": "singlet", "ωB97M-V_most_negative_donor's_charge_e": -0.8, "ωB97M-V_levels_eV": {"highest filled": -8.394, "lowest empty": 1.098}, "ωB97M-V_dipole_D": 8.41, "ωB97M-V_SMD_solvation_energy_kJ_per_mol": -1629.6, "B3LYP-D4_zero_point_energy_kJ_per_mol": 333.8, "symmetry_number": 3, "searched": {"relaxations by the learned potential": 264, "constitutions ranked by DFT": 1, "forms that DFT began to relax": 5}, "its_clusters_with_outer_waters": [{"hydrogen_bonds_given_to_the_outer_waters": 0, "hydrogen_bonds_taken_from_them": 13, "ωB97M-V_charge_on_them_e": -0.99, "ωB97M-V_chemical_potential_less_that_with_no_outer_waters_kJ_per_mol": -47.3}, {"hydrogen_bonds_given_to_the_outer_waters": 0, "hydrogen_bonds_taken_from_them": 12, "ωB97M-V_charge_on_them_e": -0.97, "ωB97M-V_chemical_potential_less_that_with_no_outer_waters_kJ_per_mol": -48.7}, {"hydrogen_bonds_given_to_the_outer_waters": 0, "hydrogen_bonds_taken_from_them": 12, "ωB97M-V_charge_on_them_e": -0.95, "ωB97M-V_chemical_potential_less_that_with_no_outer_waters_kJ_per_mol": -50.7}]}, {"species": "[Zn(C₆H₆NO₆)(H₂O)₂]⁻", "spin": "singlet", "coordination_number": 6, "shape": "distorted octahedral", "opposite_each_other": ["H₂O and amine N of C₆H₆NO₆", "H₂O and carboxyl O of C₆H₆NO₆", "carboxyl O of C₆H₆NO₆ and carboxyl O of C₆H₆NO₆"], "bonds_to_the_centre": [{"donor": "carboxyl O of C₆H₆NO₆", "B3LYP-D4_lengths_Å": [2.075, 2.087, 2.089], "ωB97M-V_bond_orders": [0.12, 0.12, 0.12]}, {"donor": "amine N of C₆H₆NO₆", "B3LYP-D4_lengths_Å": [2.196], "ωB97M-V_bond_orders": [0.1]}, {"donor": "H₂O", "B3LYP-D4_lengths_Å": [2.118, 2.21], "ωB97M-V_bond_orders": [0.11, 0.09]}], "ωB97M-V_charges_e": {"Zn": 1.55, "C₆H₆NO₆": -2.67, "H₂O, on average": 0.06}, "most_positive_proton": {"on": "O", "ωB97M-V_charge_e": 0.435, "B3LYP-D4_bond_length_Å": 0.971}, "ωB97M-V_levels_eV": {"highest filled": -9.303, "lowest empty": 0.552}, "ωB97M-V_dipole_D": 13.52, "ωB97M-V_SMD_solvation_energy_kJ_per_mol": -390.3, "B3LYP-D4_zero_point_energy_kJ_per_mol": 471.7, "symmetry_number": 1, "searched": {"relaxations by the learned potential": 308, "constitutions ranked by DFT": 32, "forms that DFT began to relax": 9}, "other_forms": [{"form": "[Zn(C₆H₆NO₆)(H₂O)]⁻", "spin": "singlet", "shape": "trigonal bipyramidal", "donors": {"amine N of C₆H₆NO₆": 1, "carboxyl O of C₆H₆NO₆": 3, "H₂O": 1}, "free_energy_above_it_with_no_outer_waters_kJ_per_mol": {"ωB97M-V": -10.5, "PBE0-D3(BJ)": -15.6, "r²SCAN-D4": -9.3, "LC-ωPBE-D3(BJ)": -18.0}}, {"form": "[Zn(C₆H₆NO₆)(H₂O)₃]⁻", "spin": "singlet", "shape": "octahedral", "donors": {"amine N of C₆H₆NO₆": 1, "carboxyl O of C₆H₆NO₆": 2, "H₂O": 3}, "free_energy_above_it_with_no_outer_waters_kJ_per_mol": {"ωB97M-V": 25.5, "PBE0-D3(BJ)": 24.0, "r²SCAN-D4": 19.6, "LC-ωPBE-D3(BJ)": 30.0}}], "B3LYP-D4_harmonic_wavenumbers_cm⁻¹": "27 55 64 68 76 93 114 123 126 132 146 169 178 189 225 228 238 305 310 315 336 372 390 396 416 502 507 511 540 555 576 623 640 725 738 742 914 916 944 965 976 990 1019 1150 1153 1241 1296 1312 1332 1351 1358 1397 1401 1412 1429 1436 1461 1574 1576 1605 1612 1620 3049 3054 3059 3110 3114 3117 3749 3757 3826 3836", "B3LYP-D4_atoms_Å": "Zn 0.000 0.000 0.000; N 1.341 1.450 0.958; C 1.468 2.562 -0.006; C 0.888 2.323 -1.410; O 0.137 1.312 -1.602; O 1.162 3.174 -2.281; C 2.600 0.722 1.166; C 2.848 -0.392 0.135; O 1.833 -0.897 -0.448; O 4.024 -0.777 -0.031; C 0.634 1.840 2.185; C -0.894 1.844 2.016; O -1.388 1.102 1.102; O -1.568 2.532 2.809; H 0.938 3.445 0.383; H 2.522 2.855 -0.121; H 2.560 0.212 2.141; H 3.469 1.398 1.184; H 0.961 2.823 2.562; H 0.846 1.099 2.970; O -0.124 -1.479 1.638; O -1.335 -1.209 -1.113; H -1.024 -1.638 1.964; H 0.223 -2.355 1.404; H -1.247 -2.164 -0.955; H -1.257 -1.098 -2.075", "forms_compared_with_outer_waters": {"about": "Each is from its own search, and as DFT left it. Their free energies are by ωB97M-V and the learned potential's vibrations, and are unsure by about 10 kJ/mol. ", "forms": [{"form": "[Zn(C₆H₆NO₆)(H₂O)₂]⁻", "spin": "singlet", "shape": "octahedral", "donors": {"amine N of C₆H₆NO₆": 1, "carboxyl O of C₆H₆NO₆": 3, "H₂O": 2}, "free_energy_kJ_per_mol": 0}, {"form": "[Zn(C₆H₆NO₆)(H₂O)₃]⁻", "spin": "singlet", "shape": "octahedral", "donors": {"amine N of C₆H₆NO₆": 1, "carboxyl O of C₆H₆NO₆": 2, "H₂O": 3}, "free_energy_kJ_per_mol": 2}, {"form": "[Zn(C₆H₆NO₆)(H₂O)]⁻", "spin": "singlet", "shape": "trigonal bipyramidal", "donors": {"amine N of C₆H₆NO₆": 1, "carboxyl O of C₆H₆NO₆": 3, "H₂O": 1}, "free_energy_kJ_per_mol": 11}]}, "its_clusters_with_outer_waters": [{"hydrogen_bonds_given_to_the_outer_waters": 4, "hydrogen_bonds_taken_from_them": 9, "ωB97M-V_charge_on_them_e": -0.36, "B3LYP-D4_bonds_to_the_centre_Å": {"carboxyl O of C₆H₆NO₆": [2.088, 2.095, 2.147], "amine N of C₆H₆NO₆": [2.238], "H₂O": [2.109, 2.13]}, "ωB97M-V_chemical_potential_less_that_with_no_outer_waters_kJ_per_mol": -26.6}], "the_first_cluster's_B3LYP-D4_atoms_Å": "Zn 0.000 0.000 0.000; N 1.386 1.416 1.040; C 1.555 2.564 0.127; C 0.600 2.613 -1.064; O -0.226 1.668 -1.236; O 0.692 3.595 -1.843; C 2.629 0.654 1.204; C 2.912 -0.250 0.003; O 1.936 -0.546 -0.752; O 4.082 -0.680 -0.145; C 0.718 1.769 2.299; C -0.810 1.665 2.239; O -1.317 0.891 1.364; O -1.480 2.295 3.086; H 1.449 3.515 0.672; H 2.572 2.563 -0.293; H 2.529 -0.018 2.069; H 3.502 1.302 1.388; H 0.999 2.776 2.646; H 1.024 1.057 3.081; O 0.026 -1.774 1.178; O -1.047 -1.064 -1.490; H -0.859 -1.941 1.601; H 0.139 -2.524 0.552; H -0.790 -2.015 -1.443; H -0.785 -0.736 -2.394; O -0.336 4.027 4.874; H -1.081 4.364 5.393; H -0.744 3.397 4.229; O 6.180 0.114 1.440; H 6.904 -0.475 1.184; H 5.417 -0.169 0.880; O -0.107 2.599 -4.307; H -0.962 2.982 -4.555; H 0.120 3.024 -3.444; O 4.738 -3.001 -1.444; H 5.448 -2.801 -2.072; H 4.534 -2.137 -1.004; O 0.064 -3.518 -0.999; H 0.873 -3.395 -1.564; H -0.257 -4.418 -1.156; O -3.826 -0.140 1.285; H -2.983 0.365 1.386; H -3.910 -0.227 0.305; O 2.590 5.551 -1.511; H 2.496 6.113 -2.294; H 1.906 4.847 -1.625; O -2.768 2.234 -2.105; H -1.829 2.056 -1.858; H -2.741 2.410 -3.057; O 2.152 -2.669 -2.460; H 2.085 -1.835 -1.933; H 3.057 -2.981 -2.239; O -2.416 -2.269 2.257; H -2.760 -3.110 1.919; H -3.019 -1.573 1.887; O -3.737 -0.303 -1.487; H -3.525 0.625 -1.742; H -2.849 -0.724 -1.489; O -0.300 -0.137 -3.902; H -0.833 -0.471 -4.638; H -0.270 0.844 -4.027"}], "run_times": ["a search by a learned potential (OrbMol-v2, with a cheap continuum), with single points by B3LYP-D4 in C-PCM water in PySCF, 2 runs (3 to 22 atoms): 18 to 226 s each on 8 vCPUs (AMD EPYC).", "relaxation of the likeliest forms by B3LYP-D4 in C-PCM water, in PySCF, 2 runs (19 atoms): 412 to 450 s each on 8 vCPUs (AMD EPYC).", "a search by a learned potential (OrbMol-v2, with a cheap continuum), with single points and forces by B3LYP-D4 in C-PCM water in PySCF (19 atoms): 164 s on 8 vCPUs (AMD EPYC).", "relaxation of the likeliest forms by B3LYP-D4 in C-PCM water, in PySCF (3 atoms): 17 s on 4 vCPUs (AMD EPYC).", "vibrations by B3LYP-D4 in C-PCM water, in PySCF (3 atoms): 5 s on 4 vCPUs (AMD EPYC).", "def2-TZVPD single points in PySCF, in four functionals in SMD water, and in ωB97M-V also in C-PCM and a vacuum, 8 runs (3 to 19 atoms): 11 to 880 s each on 4 vCPUs (AMD EPYC).", "vibrations by B3LYP-D4 in C-PCM water, in PySCF, 6 runs (16 to 29 atoms): 155 to 2,160 s each on 16 vCPUs (AMD EPYC, Intel Xeon).", "a search of outer waters by a learned potential (OrbMol-v2, with a cheap continuum), 9 runs (55 to 65 atoms): 756 to 1,333 s each on 32 vCPUs (AMD EPYC, Intel Xeon).", "relaxation with outer waters by B3LYP-D4 in C-PCM water, in PySCF, 6 runs (55 atoms): 706 to 1,030 s each on 16 vCPUs (AMD EPYC, Intel Xeon).", "vibrations with outer waters by B3LYP-D4 in C-PCM water, in PySCF, 16 runs (55 to 62 atoms): 1,772 to 4,790 s each on 32 vCPUs (AMD EPYC, Intel Xeon).", "def2-TZVPD single points in PySCF, in three functionals in SMD water, 3 runs (55 atoms): 1,024 to 1,275 s each on 16 vCPUs (AMD EPYC, Intel Xeon).", "a search by a learned potential (OrbMol-v2, with a cheap continuum), with single points by B3LYP-D4 in C-PCM water in PySCF (19 atoms): 186 s on 16 vCPUs (AMD EPYC).", "def2-TZVPD single points in PySCF, in three functionals in SMD water, 5 runs (55 to 62 atoms): 986 to 1,375 s each on 32 vCPUs (AMD EPYC, Intel Xeon).", "a search by a learned potential (OrbMol-v2, with a cheap continuum), with single points and forces by B3LYP-D4 in C-PCM water in PySCF (35 atoms): 1,423 s on 16 vCPUs (AMD EPYC).", "relaxation of the likeliest forms by B3LYP-D4 in C-PCM water, in PySCF (29 atoms): 1,055 s on 16 vCPUs (Intel Xeon).", "def2-TZVPD single points in PySCF, in four functionals in SMD water, and in ωB97M-V also in C-PCM and a vacuum, 4 runs (23 to 29 atoms): 443 to 973 s each on 8 vCPUs (AMD EPYC).", "relaxation with outer waters by B3LYP-D4 in C-PCM water, in PySCF, 3 runs (59 to 65 atoms): 1,110 to 2,219 s each on 32 vCPUs (AMD EPYC, Intel Xeon).", "def2-TZVPD single points in PySCF, in three functionals in SMD water (65 atoms): 1,043 s on 60 vCPUs (AMD EPYC)."]}